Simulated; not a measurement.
{"material": "amorphous Ga₀.₇Ti₀.₃O₁.₆₅ on Ge", "family": "amorphous insulators on silicon, germanium and other cubic channels", "design": {"channel": "Ge", "host": "Ga", "guest": "Ti", "share": 0.3, "nitrogen": 0}, "what": "one cell of amorphous Ga₀.₇Ti₀.₃O₁.₆₅", "formula": "Ga30Ti13O71", "method": "Quenched from the melt with the learned potential PET-MAD, which also gave the vibrations, and relaxed with its cell in r²SCAN (our DFT code). The gap with vibrations is from one snapshot, so its difference from the gap at rest is noisy. A gap is at Γ. It passes over one filled level for every 20 anions, and up to as many empty ones that are spread over fewer than ten atoms. The optical permittivity is from r²SCAN in VASP.", "check_against_measurements": {"summary": "This method failed its check, against internal photoemission from one group on 12 channels and photoemission from seven groups on silicon. Between channels, a change in the insulator's conduction edge over the channel's valence edge was 0.68 eV off (root mean square), where 0.5 was allowed and predicting no change gives 0.70. A change of insulator was 0.69 eV off for electrons, against 0.64, and 0.87 for holes, against 0.92. Without silica, both were about twice as far off as predicting no change. Against internal photoemission, the conduction edges of insulators other than silica lay 0.5 eV too low on silicon, on average, and 0.5 eV too high on germanium. Barriers for holes were 0.7 eV too high on average, and Al₂O₃'s and HfO₂'s on silicon 0.9 to 2.3 eV too high. Nine of the alloy channels weren't compared, SiGe among them. The channel's gap, which the barrier for electrons subtracts, is unchecked, as are the density, the permittivity and the bonds.", "properties": {}}, "caveats": ["By our own rule, a cell is partly crystallised if its cations' strongest Bragg peak is over half a perfect crystal's. Glassy ones have 0.15 to 0.4 of it, and some lie between.", "The hybrid's gaps of these glasses can miss those of real films by about 2 eV either way. Silica's is 9.9 eV against a measured 8.9 (Afanas'ev and Stesmans, 2000)."], "quench_ps": 15.3, "partly_crystallised": false, "density_g_cm3": 4.417, "optical_permittivity_zz": 3.802, "gap_ev": {"r2scan": 3.289, "hse06": 4.457, "dielectric_dependent_pbe0": 5.338, "dielectric_dependent_pbe0_with_vibrations": 5.093}, "cations": {"Ga": {"anions_around": 4.4, "median_bond_angstrom": 1.881}, "Ti": {"anions_around": 5.385, "median_bond_angstrom": 1.933}}, "largest_force_left_ev_angstrom": 0.047, "structure_from_learned_potential": {"lattice_angstrom": [[11.325, 0.0, 0.0], [0.0, 11.325, 0.0], [0.0, 0.0, 11.325]], "sites_fractional": [["Ga", 0.6994, 0.0654, 0.9808], ["O", 0.5608, 0.5334, 0.4211], ["O", 0.6364, 0.6533, 0.64], ["O", 0.0983, 0.609, 0.3525], ["O", 0.2543, 0.512, 0.8374], ["O", 0.2408, 0.0759, 0.786], ["Ga", 0.1401, 0.2033, 0.1541], ["Ga", 0.6018, 0.186, 0.2338], ["O", 0.4038, 0.5515, 0.6204], ["Ti", 0.1283, 0.6963, 0.1985], ["O", 0.8211, 0.9458, 0.617], ["O", 0.1211, 0.2934, 0.7537], ["Ti", 0.8847, 0.2006, 0.1445], ["Ti", 0.3456, 0.8274, 0.941], ["O", 0.5405, 0.8471, 0.262], ["O", 0.3775, 0.4777, 0.0504], ["O", 0.678, 0.3828, 0.84], ["Ti", 0.1813, 0.4667, 0.3175], ["O", 0.956, 0.6383, 0.5648], ["O", 0.3513, 0.2058, 0.0153], ["Ga", 0.9539, 0.7121, 0.7062], ["Ga", 0.6486, 0.5183, 0.742], ["O", 0.7781, 0.9472, 0.2924], ["O", 0.2779, 0.7349, 0.2422], ["Ga", 0.501, 0.5842, 0.0146], ["Ga", 0.381, 0.5861, 0.7769], ["O", 0.0894, 0.1793, 0.0062], ["O", 0.0534, 0.8324, 0.1944], ["O", 0.6179, 0.5265, 0.105], ["O", 0.9552, 0.2837, 0.5609], ["O", 0.6207, 0.3182, 0.418], ["O", 0.5533, 0.0818, 0.3517], ["O", 0.0072, 0.3106, 0.1868], ["O", 0.176, 0.1507, 0.5245], ["Ga", 0.2596, 0.225, 0.3811], ["Ga", 0.6297, 0.234, 0.7778], ["O", 0.6625, 0.871, 0.4829], ["O", 0.9477, 0.6027, 0.1611], ["O", 0.7878, 0.9827, 0.8632], ["Ga", 0.7072, 0.4543, 0.4501], ["Ga", 0.513, 0.6412, 0.5308], ["O", 0.5397, 0.2556, 0.6514], ["Ti", 0.1574, 0.9495, 0.7377], ["O", 0.1762, 0.114, 0.291], ["O", 0.752, 0.7036, 0.2108], ["O", 0.0399, 0.628, 0.8136], ["Ga", 0.8492, 0.3372, 0.6654], ["Ga", 0.3844, 0.3256, 0.1129], ["O", 0.2939, 0.9077, 0.6446], ["O", 0.5849, 0.8833, 0.7236], ["Ga", 0.0908, 0.4591, 0.7972], ["Ga", 0.9408, 0.9297, 0.2658], ["Ga", 0.0004, 0.4551, 0.1043], ["Ti", 0.0521, 0.7411, 0.4909], ["O", 0.7403, 0.67, 0.9613], ["Ga", 0.4463, 0.0802, 0.9918], ["O", 0.9182, 0.4092, 0.7955], ["O", 0.356, 0.946, 0.086], ["Ga", 0.6881, 0.8531, 0.199], ["Ga", 0.821, 0.3476, 0.9147], ["Ga", 0.2597, 0.5408, 0.5432], ["O", 0.7913, 0.2007, 0.74], ["Ga", 0.8622, 0.0495, 0.7357], ["O", 0.2136, 0.693, 0.5301], ["O", 0.7116, 0.9036, 0.0462], ["O", 0.4822, 0.0295, 0.561], ["O", 0.1432, 0.3468, 0.4187], ["O", 0.4202, 0.9598, 0.8743], ["O", 0.0515, 0.8339, 0.6504], ["O", 0.4508, 0.7836, 0.4984], ["O", 0.1435, 0.8869, 0.4424], ["O", 0.4009, 0.2626, 0.4425], ["O", 0.3706, 0.7412, 0.8147], ["O", 0.2552, 0.3147, 0.2202], ["O", 0.5243, 0.5552, 0.8487], ["O", 0.9517, 0.0632, 0.1659], ["Ga", 0.1259, 0.1663, 0.8545], ["O", 0.5035, 0.3211, 0.2218], ["Ti", 0.7997, 0.8229, 0.9221], ["Ti", 0.6972, 0.8242, 0.6415], ["Ti", 0.7622, 0.5849, 0.0903], ["O", 0.4386, 0.7332, 0.0461], ["O", 0.9485, 0.0259, 0.4062], ["O", 0.9459, 0.8118, 0.965], ["Ti", 0.1073, 0.2942, 0.5842], ["O", 0.16, 0.5144, 0.1631], ["O", 0.1467, 0.4584, 0.621], ["O", 0.5777, 0.0935, 0.099], ["O", 0.5791, 0.1251, 0.8806], ["O", 0.826, 0.5043, 0.3623], ["O", 0.9313, 0.7798, 0.3802], ["O", 0.7593, 0.2138, 0.234], ["Ga", 0.2927, 0.8354, 0.4935], ["Ga", 0.7909, 0.9971, 0.4576], ["O", 0.1897, 0.6874, 0.028], ["O", 0.8096, 0.7633, 0.759], ["Ti", 0.5652, 0.1825, 0.511], ["O", 0.1802, 0.8647, 0.8766], ["Ga", 0.4749, 0.3943, 0.3735], ["O", 0.8433, 0.4371, 0.0467], ["Ga", 0.1049, 0.0415, 0.4254], ["Ga", 0.8758, 0.6445, 0.3102], ["Ti", 0.3854, 0.8506, 0.21], ["Ga", 0.4389, 0.9575, 0.7066], ["O", 0.3589, 0.9282, 0.358], ["O", 0.733, 0.4404, 0.6155], ["O", 0.712, 0.1278, 0.5148], ["O", 0.0883, 0.4423, 0.9666], ["Ga", 0.2277, 0.5229, 0.002], ["O", 0.0211, 0.0581, 0.7641], ["O", 0.8091, 0.1992, 0.9916], ["Ti", 0.5174, 0.9383, 0.4212], ["Ga", 0.082, 0.7419, 0.9217], ["O", 0.324, 0.4959, 0.39]]}, "structure_after_r2scan": {"lattice_angstrom": [[11.63, -0.041, 0.189], [-0.041, 10.992, -0.183], [0.189, -0.183, 11.327]], "sites_fractional": [["Ga", 0.702, 0.0664, 0.9824], ["O", 0.5615, 0.5305, 0.4218], ["O", 0.6332, 0.6509, 0.641], ["O", 0.1032, 0.6104, 0.3531], ["O", 0.2538, 0.5101, 0.8385], ["O", 0.2363, 0.082, 0.7815], ["Ga", 0.1206, 0.1964, 0.1647], ["Ga", 0.5975, 0.1901, 0.2389], ["O", 0.4027, 0.5466, 0.6191], ["Ti", 0.1261, 0.703, 0.1997], ["O", 0.8226, 0.9434, 0.6165], ["O", 0.1104, 0.2945, 0.7545], ["Ti", 0.8781, 0.2183, 0.1441], ["Ti", 0.3411, 0.8328, 0.9407], ["O", 0.5438, 0.8406, 0.2587], ["O", 0.3715, 0.479, 0.051], ["O", 0.6836, 0.3872, 0.8427], ["Ti", 0.1858, 0.466, 0.3147], ["O", 0.9631, 0.6278, 0.5659], ["O", 0.3624, 0.2113, 0.0017], ["Ga", 0.9552, 0.7105, 0.7064], ["Ga", 0.6488, 0.5159, 0.7414], ["O", 0.7832, 0.9465, 0.293], ["O", 0.2748, 0.739, 0.2392], ["Ga", 0.4947, 0.5816, 0.012], ["Ga", 0.3815, 0.5793, 0.7778], ["O", 0.0947, 0.1898, 0.0101], ["O", 0.055, 0.8448, 0.1956], ["O", 0.6087, 0.525, 0.0986], ["O", 0.9588, 0.2804, 0.5586], ["O", 0.6133, 0.3098, 0.4103], ["O", 0.5572, 0.0764, 0.3525], ["O", 0.003, 0.3217, 0.1962], ["O", 0.1754, 0.1483, 0.5262], ["Ga", 0.259, 0.2217, 0.3797], ["Ga", 0.6365, 0.233, 0.776], ["O", 0.6632, 0.8645, 0.4853], ["O", 0.9592, 0.6134, 0.167], ["O", 0.7873, 0.9786, 0.8613], ["Ga", 0.7024, 0.4472, 0.4463], ["Ga", 0.5131, 0.6401, 0.5359], ["O", 0.546, 0.2631, 0.6566], ["Ti", 0.1594, 0.9482, 0.736], ["O", 0.1691, 0.1089, 0.2935], ["O", 0.7511, 0.6987, 0.2127], ["O", 0.0439, 0.6335, 0.8111], ["Ga", 0.8522, 0.3407, 0.6607], ["Ga", 0.3791, 0.3248, 0.1142], ["O", 0.2949, 0.9049, 0.6433], ["O", 0.5841, 0.8859, 0.7214], ["Ga", 0.0902, 0.4646, 0.797], ["Ga", 0.9416, 0.943, 0.2617], ["Ga", 0.0019, 0.4614, 0.1064], ["Ti", 0.0541, 0.7338, 0.4879], ["O", 0.7466, 0.6616, 0.9632], ["Ga", 0.457, 0.0854, 0.9875], ["O", 0.9157, 0.4184, 0.7919], ["O", 0.359, 0.9485, 0.0888], ["Ga", 0.6906, 0.8529, 0.1999], ["Ga", 0.8243, 0.3492, 0.9099], ["Ga", 0.2638, 0.539, 0.5436], ["O", 0.7962, 0.2018, 0.7405], ["Ga", 0.8681, 0.0473, 0.7381], ["O", 0.2146, 0.6917, 0.5299], ["O", 0.717, 0.9028, 0.0486], ["O", 0.483, 0.0281, 0.5617], ["O", 0.1461, 0.3484, 0.4202], ["O", 0.415, 0.9655, 0.8706], ["O", 0.0512, 0.8346, 0.6513], ["O", 0.4492, 0.7806, 0.4988], ["O", 0.1455, 0.8825, 0.4427], ["O", 0.395, 0.2601, 0.4443], ["O", 0.3737, 0.7414, 0.8139], ["O", 0.2506, 0.3092, 0.2202], ["O", 0.5207, 0.5505, 0.8462], ["O", 0.9564, 0.0828, 0.1704], ["Ga", 0.1221, 0.1698, 0.857], ["O", 0.4944, 0.3209, 0.2215], ["Ti", 0.804, 0.8182, 0.9213], ["Ti", 0.698, 0.823, 0.6423], ["Ti", 0.7524, 0.5763, 0.0923], ["O", 0.4341, 0.7356, 0.0452], ["O", 0.9473, 0.0291, 0.4098], ["O", 0.9465, 0.817, 0.9621], ["Ti", 0.1062, 0.294, 0.5855], ["O", 0.1618, 0.5147, 0.1616], ["O", 0.1513, 0.4595, 0.6247], ["O", 0.5785, 0.0948, 0.0991], ["O", 0.5893, 0.1231, 0.8804], ["O", 0.8152, 0.5002, 0.352], ["O", 0.9334, 0.776, 0.3868], ["O", 0.7525, 0.2202, 0.2305], ["Ga", 0.293, 0.8338, 0.4882], ["Ga", 0.7915, 0.9931, 0.4606], ["O", 0.1867, 0.6929, 0.0287], ["O", 0.8091, 0.7557, 0.7573], ["Ti", 0.5654, 0.1794, 0.5158], ["O", 0.1838, 0.8687, 0.8775], ["Ga", 0.4695, 0.3931, 0.3754], ["O", 0.8451, 0.4313, 0.0543], ["Ga", 0.1003, 0.0374, 0.429], ["Ga", 0.872, 0.6448, 0.3099], ["Ti", 0.3906, 0.8448, 0.2027], ["Ga", 0.4376, 0.9508, 0.703], ["O", 0.3655, 0.9242, 0.3598], ["O", 0.7338, 0.436, 0.6101], ["O", 0.7086, 0.1266, 0.5182], ["O", 0.0829, 0.4503, 0.9648], ["Ga", 0.2258, 0.5216, 0.002], ["O", 0.0208, 0.0553, 0.7704], ["O", 0.8126, 0.1995, 0.9906], ["Ti", 0.5194, 0.9297, 0.4185], ["Ga", 0.0833, 0.7471, 0.9248], ["O", 0.325, 0.4964, 0.3865]]}, "run_times": ["r²SCAN and HSE06 on the channel's crystal in our DFT code (8 atoms): 44 s on 16 vCPUs (Intel Xeon).", "melt, quench and vibrations of the glass with PET-MAD, 6 runs (114 atoms): 1,312 to 3,942 s each on 4 vCPUs (AMD EPYC, Intel Xeon).", "r²SCAN relaxation of the glass in our DFT code, 6 runs (114 atoms): 257 to 960 s each on 16 vCPUs (AMD EPYC, Intel Xeon).", "levels of the glass in our DFT code, once with HSE06 and twice with dielectric-dependent PBE0, 6 runs (114 atoms): 387 to 901 s each on 16 vCPUs (AMD EPYC, Intel Xeon).", "melt and quench of the insulator on the channel with PET-MAD, 10 runs (247 atoms): 592 to 2,670 s each on 16 vCPUs (AMD EPYC, Intel Xeon).", "r²SCAN relaxation of the stack in our DFT code, 10 runs (247 atoms): 220 to 1,071 s each on 16 vCPUs (AMD EPYC, Intel Xeon)."]}